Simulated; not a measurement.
{"formula": "RbLi2Be2F7", "space_group": "P2_1/c", "property": "orbital make-up of the electronic states", "method": {"name": "r²SCAN, with Löwdin's projections of the states", "program": "our DFT code", "known_error": "In our tests on 61 crystals, our DFT code and VASP agreed within 0.05 eV on a centre and 1 point on a share nine times in ten, but another choice of orbitals often changes a share by 10 to 60% of itself, and typically moves a centre by 0.1 eV, or by 0.3 for an early metal's d and 0.7 for a metal's p."}, "notes": ["Our DFT code projects the states on free atoms' orbitals, made orthogonal by Löwdin's method, and our own script averages over energy, so counts and shares are approximate.", "A shell's centre is the mean energy of the middle 80% of its filled states, over all its element's atoms, and its marks are the means around their 10% and 90% points. Its count includes its share of the bonds, so a formally empty shell has one too.", "What a shell has below the lowest energy that is counted, as in the 2s bands of N, O and F, is left out, so its count can be short.", "Energies are from the valence-band top, and states are counted down to −12 eV, or −17 for Rb 4p. A shell may have gaps between its marks, so its centre is a mean and needn't be a level. Weight in a distant band can pull a mark far out, and the centre too.", "The shares of the highest filled and the lowest empty state are means over any states that are degenerate with them. Those within 0.3 eV can differ, since a flatter band nearby can outweigh that state.", "These states are calculated without spin–orbit coupling, which would split Rb 4p.", "The remaining notes are on the crystal's structure and ground state.", "The gap of a halide in r²SCAN is typically 25 to 35% too narrow, by our tests."], "caution": "Some of these results are doubtful; see the notes after them.", "values": {"filled_shells": {"Rb 4p": {"electrons_per_atom": 6.0, "centre_eV": -6.33, "lower_mark_eV": -6.4, "upper_mark_eV": -6.2}, "F 2p": {"electrons_per_atom": 5.7, "centre_eV": -1.38, "lower_mark_eV": -3.1, "upper_mark_eV": -0.3}}, "shares_within_0.3_eV_of_the_valence_band_top_percent": {"F 2p": 99, "the rest": 1}, "shares_within_0.3_eV_of_the_conduction_band_bottom_percent": {"F 2p": 1, "the rest": 99}, "shares_of_the_highest_filled_state_percent": {"F 2p": 99, "the rest": 1}, "shares_of_the_lowest_empty_state_percent": {"the rest": 100}}, "structure": {"cell": {"a": 12.227, "b": 4.906, "c": 9.965, "beta": 90.7}, "sites": [["Rb", "4e", 0.2495, 0.2351, 0.1423], ["Li", "4e", -0.0002, 0.196, 0.3447], ["Li", "4e", 0.498, 0.2114, 0.3537], ["Be", "4e", 0.1291, 0.6946, 0.4083], ["Be", "4e", 0.3638, 0.7361, 0.3945], ["F", "4e", 0.0351, 0.6696, 0.8262], ["F", "4e", 0.1242, 0.727, 0.0567], ["F", "4e", 0.1236, 0.1156, 0.8905], ["F", "4e", 0.2412, 0.6998, 0.8489], ["F", "4e", 0.3799, 0.0728, 0.8902], ["F", "4e", 0.3847, 0.6511, 0.0353], ["F", "4e", 0.4383, 0.6159, 0.7926]], "relaxed_in": "r²SCAN", "starting_structure": "a calculated one from the Materials Project"}, "ground_state": {"method": "r²SCAN", "program": "our DFT code", "energy_above_hull_meV_per_atom": 0, "magnetic_order": "none"}, "notes_on_the_results": {"notes": ["The highest energy at which Rb 4p holds most of the states is −6.27 eV, and the next band begins 2.10 eV above that.", "The rest of the states lies in shells that aren't named, such as most elements' outer s, or in no orbital, as between the atoms. At the conduction-band bottom it is so large that the named shells are a poor description. Most metals' empty p shells aren't projected on, so their neighbours' counts and shares take in part of that weight."]}, "run_times": {"this_property": ["Our DFT code, r²SCAN single point with density of states (48 atoms, 45 k-points, 360-point k-mesh for the density of states): 97 s on 16 vCPUs (AMD EPYC)."]}}